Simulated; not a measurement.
{"formula": "Pm2NpN4", "space_group": "Pbam", "property": "refractive index and optical absorption", "method": {"name": "r²SCAN by independent particles, moved to HSE06's gap, without excitons, local fields, phonons or spin–orbit coupling", "program": "our DFT code", "known_error": "We have no test on magnets or with 4f electrons held in the core, and in our tests on 54 other crystals with direct gaps over 1.2 eV, it missed the refractive index measured below the gap by 3% on average."}, "notes": ["Spin–orbit coupling, which is left out, splits a partly filled f shell, and may change the gap and this spectrum markedly.", "The onsets share the error of HSE06's gap. We have no test on such magnets, and in our tests on four magnetic dioxides of actinides HSE06 missed the measured gap by 0.3 eV on average.", "The remaining notes are on the crystal's structure and ground state.", "Pm is calculated as trivalent, with its 4f electrons held in the core, so their moment and levels are left out. Its PAW file is pslibrary's, regenerated with an added f projector that was set by agreement with VASP.", "A partly filled 5f shell has several states in r²SCAN, and a calculation can end in one that is up to 0.1 eV per atom above the lowest, with another gap and another ranking of the magnetic orders.", "The ground state's moments on neptunium are the spins alone, without the orbital moments that spin–orbit coupling brings. The real moments on neptunium, and their order, may be quite different, or they may vanish.", "r²SCAN puts the filled 5f levels of neptunium too high and the empty ones too low, so the real gap may be much wider than r²SCAN's.", "With spin–orbit coupling a gap in r²SCAN is usually too narrow, so it needn't be nearer the real one than the gap without.", "The ground state's values with spin–orbit coupling are our DFT code's without it, plus the changes that VASP finds in r²SCAN, since our DFT code can't add it with our PAW files that hold 4f electrons in the core.", "r²SCAN can choose the wrong magnetic order, or give one to a crystal that really has none."], "caution": "The crystal's structure or ground state is in some doubt; see the notes after the results.", "structure": {"cell": {"a": 5.973, "b": 9.836, "c": 3.579}, "sites": [["Pm", "4g", 0.0694, 0.322, 0], ["Np", "2b", 0, 0, 0.5], ["N", "4g", 0.224, 0.0479, 0], ["N", "4h", 0.1346, 0.8123, 0.5]], "relaxed_in": "r²SCAN", "starting_structure": "a calculated one from the Alexandria database"}, "values": {"refractive_index_at_long_wavelengths": 2.75, "electronic_permittivity": 7.56, "refractive_index_at_589_nm": 2.94, "refractive_index_at_589_nm_by_polarisation": {"along a": 2.92, "along b": 2.95, "along c": 2.94}, "birefringence_at_long_wavelengths": 0.048, "birefringence_at_589_nm": 0.036, "abbe_number": null, "onset_of_direct_absorption_at_1_per_μm_eV": 2.79, "onset_above_band_gap_eV": 0.62, "onset_of_direct_absorption_at_10_per_μm_eV": 3.42, "direct_absorption_at_589_nm_per_μm": 0, "efficiency_of_an_ideal_solar_cell_0.5_μm_thick_by_direct_absorption_percent": 7.2}, "ground_state": {"method": "r²SCAN", "program": "our DFT code", "energy_above_hull_meV_per_atom": 0, "magnetic_order_without_4f_moments": "antiferromagnetic"}, "notes_on_the_results": {"notes": ["Every transition is moved up by 1.35 eV, which makes the least direct gap 2.51 eV, as in HSE06. The band gap in HSE06 is 2.18 eV, and without phonons nothing is absorbed between the two.", "The transition across r²SCAN's least direct gap is forbidden or nearly so: its Kane energy 2|p|²/m is under 0.01 eV. The first transition at that point whose mean Kane energy is 1 eV or more lies 1.75 eV higher.", "Some polarisation reaches 1 per μm at 2.55 eV, and at 3.02 eV all of them do, a spread of 0.47 eV. By axis, it is first reached at 2.62 eV along a, 2.55 eV along b and 2.87 eV along c. In between, the strongest absorption falls back to 1.1 per μm, at 2.80 eV.", "Up to 10 eV, the mean ε₂, smoothed by 0.1 eV, has peaks of 8.5 at 4.4 eV, 8.4 at 5.6 eV and 7.5 at 7.0 eV.", "The mean index rises by 0.1964 from 656 to 486 nm, for an Abbe number of 9.9, which doesn't count, since the crystal absorbs at or near those wavelengths.", "Sunlight (AM1.5G) offers 11.0 mA/cm² above the band gap of 2.18 eV, of which a film 500 nm thick on a mirror, with no reflection at its front, absorbs 4.2 by direct transitions. With only the radiative loss of a perfect absorber with that gap, a film's efficiency would be 7.2%. With so indirect a gap a real film also absorbs with a phonon's help, as silicon does, and could be far more efficient. That is as uncertain as the absorption near the edge.", "The shift exceeds the gap that it corrects, so the strength of the absorption near the edge is uncertain. Where that absorption is strong, the index is uncertain too, even at long wavelengths. In a magnet one shift for all transitions is crude, and those within an ion's own shell, which colour many such crystals, are missing. With Np, spin–orbit coupling could lower the edge by anything from almost nothing to about 1.2 eV, and no value from this spectrum is corrected for that. If p, d or f levels of Np form a band edge, spin–orbit coupling mixes them, which can brighten a weak or forbidden transition, though not one that parity forbids, and can shrink the spread between polarisations. The 4f electrons of Pm are held in the core, so every transition from or to them is missing, and the real crystal can absorb light below these onsets. r²SCAN misplaces the f levels of Np, so the transitions from or to them are unreliable.", "The remaining notes are on the crystal's structure and ground state.", "The ground state's band edges weren't searched for again with spin–orbit coupling, so its gap with that may be too wide."]}, "run_times": {"this_property": ["Our DFT code, HSE06 single point with band energies, 2 runs (28 atoms, 24 k-points, bands at 5 k-points, spin-polarised): 7.9 to 20 min each on 16 vCPUs.", "Our DFT code, PBEsol+U single point, 2 runs (28 atoms, 8 k-points, spin-polarised): 21 to 29 s each on 4 vCPUs (Intel Xeon).", "Our DFT code, PBEsol+U search for the lowest filling of the orbitals (28 atoms, 8 k-points, spin-polarised, light settings): 65 s on 4 vCPUs (Intel Xeon).", "Our DFT code, r²SCAN single point with independent-particle optics, 2 runs (28 atoms, 90 k-points, spin-polarised): 23 s (1 k-point for the optics, 125 empty bands) and 10 min (176 empty bands, k·p interpolation between the k-points) on 16 vCPUs (AMD EPYC).", "Together these used 10 vCPU-hours."]}}